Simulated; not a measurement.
{"formula": "Hf2Co3Cu4", "space_group": "Fmmm", "property": "electric field gradients and quadrupole couplings", "method": {"name": "r²SCAN", "program": "dft", "known_error": "In our tests on 74 crystals, none a known magnet or with a U, 83 quadrupole couplings lay typically 10% from the measured ones, but small ones can be far off, and in four salts with nearly degenerate d orbitals Fe's Mössbauer splittings were mostly 1.6 to 3 times too large."}, "notes": ["The gradients are for atoms at rest. Vzz is the tensor's principal value of largest size. A coupling is the size of eQVzz/h, for the isotope's tabulated quadrupole moment Q (Stone, IAEA, INDC(NDS)-0833, 2021). A site's number counts its element's sites in the structure's order.", "Spin–orbit coupling is left out, which can move the gradients at and beside Hf. In our tests it moved some heavy elements' by next to nothing, and Bi's in Bi₂Se₃ by over half.", "The gradients are those of the magnetic state, whose order, uneven filling of the orbitals or slight distortion can give a site a gradient or an asymmetry that the structure's symmetry forbids. Where it makes a site's atoms differ, the largest is given. An NQR line leaves out the hyperfine field of that order, which would split it.", "The remaining notes are on the crystal's structure and ground state.", "r²SCAN can give a metal moments that are too large, or that the real one lacks, and can choose the wrong order."], "caution": "Some of these results are doubtful; see the notes after them.", "values": {"sites": {"Hf": {"Vzz_1e21_V_per_m2": 3.59, "asymmetry": 0.01, "isotope": "177Hf", "quadrupole_coupling_size_MHz": 293, "highest_NQR_line_MHz": 62.7}, "Co1": {"Vzz_1e21_V_per_m2": 3.58, "asymmetry": 0.04, "isotope": "59Co", "quadrupole_coupling_size_MHz": 36.3, "highest_NQR_line_MHz": 7.79}, "Co2": {"Vzz_1e21_V_per_m2": 1.6, "asymmetry": 0.21, "isotope": "59Co", "quadrupole_coupling_size_MHz": 16.3, "highest_NQR_line_MHz": 3.48}, "Cu": {"Vzz_1e21_V_per_m2": -3.19, "asymmetry": 0.8, "Vzz_axis": "at 27° to its shortest bond (to Cu)", "isotope": "63Cu", "quadrupole_coupling_size_MHz": 17.0, "highest_NQR_line_MHz": 9.35}}}, "structure": {"cell": {"a": 4.651, "b": 8.194, "c": 12.466}, "sites": [["Hf", "8i", 0, 0, 0.3754], ["Co", "4a", 0, 0, 0], ["Co", "8e", 0.25, 0.25, 0], ["Cu", "16m", 0, 0.1615, 0.1745]], "relaxed_in": "r²SCAN", "starting_structure": "a guess, made by putting other elements into another crystal's structure, and relaxing or resizing it with learned potentials"}, "ground_state": {"method": "r²SCAN", "program": "dft", "energy_above_hull_meV_per_atom": 0, "magnetic_order": "ferromagnetic"}, "notes_on_the_results": {"notes": ["By Löwdin's projections, Cu's d orbitals hold 9.69 electrons, and dxy + dx²−y² − (dxz + dyz)/2 − dz² is 0.00, with z along the axis of Vzz. These counts move charge from anions to cations, so they compare only between sites with like neighbours, and to about 0.03 electron. A positive imbalance makes Vzz more positive, but uneven p orbitals, which aren't counted, often outweigh it.", "At Hf, Co1 and Co2, a coarser mesh of k-points may change the gradient by up to a quarter, or by 0.04 × 10²¹ V/m² where it is small."]}, "run_times": {"this_property": ["r²SCAN single point with electric field gradients, 2 runs (9 atoms, spin-polarised): 92 s (1,500 k-points) and 2.6 min (3,600 k-points) on 16 vCPUs (AMD EPYC).", "r²SCAN single point (9 atoms, 768 k-points, spin-polarised): 56 s on 16 vCPUs (AMD EPYC).", "Together these used 81 vCPU-minutes."]}}